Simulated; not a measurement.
{"formula": "Ti3Pt4Zn2", "space_group": "C2/m", "property": "orbital make-up of the electronic states", "method": {"name": "r²SCAN, with Löwdin's projections of the states", "program": "our DFT code", "known_error": "In our tests on 61 crystals, our DFT code and VASP agreed within 0.05 eV on a centre and 1 point on a share nine times in ten, but another choice of orbitals often changes a share by 10 to 60% of itself, and typically moves a centre by 0.1 eV, or by 0.3 for an early metal's d and 0.7 for a metal's p."}, "notes": ["Our DFT code projects the states on free atoms' orbitals, made orthogonal by Löwdin's method, and our own script averages over energy, so counts and shares are approximate.", "A shell's centre is the mean energy of the middle 80% of its filled states, over all its element's atoms, and its marks are the means around their 10% and 90% points. Its count includes its share of the bonds, so a formally empty shell has one too.", "In our tests against measurement (in arXiv:1505.05245 and arXiv:2007.11150), r²SCAN put the d states of Zn and Cd 1.6 to 3.2 eV too high.", "Energies are from the Fermi level, and states are counted down to −12 eV, or −17 for Ti 3d and Zn 3d. A shell may have gaps between its marks, so its centre is a mean and needn't be a level. Weight in a distant band can pull a mark far out, and the centre too.", "Densities of states are of both spins, and are converged to about 5%, except beside narrow peaks and in dips. Those at the Fermi level are averaged over about 0.1 eV, so beside a steep edge they take in its tail.", "The rest of the states lies in shells that aren't named, such as most elements' outer s, or in no orbital, as between the atoms. Most metals' empty p shells aren't projected on, so their neighbours' counts and shares take in part of that weight.", "These states are calculated without spin–orbit coupling, which would split Pt 5d."], "values": {"filled_shells": {"Ti 3d": {"electrons_per_atom": 2.8, "centre_eV": -2.61, "lower_mark_eV": -5.6, "upper_mark_eV": -0.2}, "Pt 5d": {"electrons_per_atom": 9.0, "centre_eV": -4.06, "lower_mark_eV": -5.8, "upper_mark_eV": -2.2}, "Zn 3d": {"electrons_per_atom": 10.0, "centre_eV": -7.56, "lower_mark_eV": -7.9, "upper_mark_eV": -6.8}}, "states_at_the_fermi_level_per_eV_per_atom": 0.72, "mean_states_per_eV_per_atom_in_ranges_from_the_fermi_level": {"−1.5 to 0 eV": 0.52, "−0.3 to 0 eV": 0.69, "0 to 0.3 eV": 0.66, "0 to 1.5 eV": 1.02}, "shares_at_the_fermi_level_percent": {"Ti 3d": 63, "Pt 5d": 17, "the rest": 20}, "states_at_the_fermi_level_per_eV_per_atom_of_its_element": {"Ti 3d": 1.36, "Pt 5d": 0.28, "Zn 3d": 0.008}}, "structure": {"cell": {"a": 7.733, "b": 4.518, "c": 8.241, "beta": 102.09}, "sites": [["Ti", "2a", 0, 0, 0], ["Ti", "4i", 0.3635, 0, 0.2474], ["Pt", "4i", 0.0371, 0, 0.3186], ["Pt", "4i", 0.3151, 0, 0.9229], ["Zn", "4i", 0.2762, 0, 0.5901]], "relaxed_in": "r²SCAN", "starting_structure": "a calculated one from the Alexandria database"}, "ground_state": {"method": "r²SCAN", "program": "our DFT code", "energy_above_hull_meV_per_atom": 83, "magnetic_order": "none"}, "notes_on_the_results": {"notes": ["Within 1.5 eV of the Fermi level the density of states, per eV and atom and averaged over about 0.1 eV, is highest (1.58) at +1.35 eV. Within 1.5 eV of the Fermi level it is lowest (0.44) at −1.35 eV."]}, "run_times": {"this_property": ["Our DFT code, r²SCAN single point with density of states (9 atoms, 405 k-points, 2,312-point k-mesh for the density of states): 61 s on 16 vCPUs (Intel Xeon)."]}}